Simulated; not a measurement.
{"formula": "Ba3Ir2Si4", "space_group": "C2/m", "property": "orbital make-up of the electronic states", "method": {"name": "r²SCAN, with Löwdin's projections of the states", "program": "our DFT code", "known_error": "In our tests on 61 crystals, our DFT code and VASP agreed within 0.05 eV on a centre and 1 point on a share nine times in ten, but another choice of orbitals often changes a share by 10 to 60% of itself, and typically moves a centre by 0.1 eV, or by 0.3 for an early metal's d and 0.7 for a metal's p."}, "notes": ["Our DFT code projects the states on free atoms' orbitals, made orthogonal by Löwdin's method, and our own script averages over energy, so counts and shares are approximate.", "A shell's centre is the mean energy of the middle 80% of its filled states, over all its element's atoms, and its marks are the means around their 10% and 90% points. Its count includes its share of the bonds, so a formally empty shell has one too.", "Energies are from the Fermi level, and states are counted down to −12 eV, or −17 for Ba 5p and Si 3p. A shell may have gaps between its marks, so its centre is a mean and needn't be a level. Weight in a distant band can pull a mark far out, and the centre too.", "Densities of states are of both spins, and are converged to about 5%, except beside narrow peaks and in dips. Those at the Fermi level are averaged over about 0.1 eV, so beside a steep edge they take in its tail.", "The rest of the states lies in shells that aren't named, such as most elements' outer s, or in no orbital, as between the atoms. Most metals' empty p shells aren't projected on, so their neighbours' counts and shares take in part of that weight.", "The empty d shell of Ba is projected on for the shares, and not for the counts.", "The d shell of Ba is wide enough to take in part of the neighbours' states, so its weight at the Fermi level can be too high.", "These states are calculated without spin–orbit coupling, which would split Ba 5p and Ir 5d."], "structure": {"cell": {"a": 12.052, "b": 4.18, "c": 9.06, "beta": 101}, "sites": [["Ba", "2a", 0, 0, 0], ["Ba", "4i", 0.3916, 0, 0.6142], ["Ir", "4i", 0.301, 0, 0.1931], ["Si", "4i", 0.1267, 0, 0.6976], ["Si", "4i", 0.2802, 0, 0.925]], "relaxed_in": "r²SCAN", "starting_structure": "a calculated one from the Alexandria database"}, "values": {"filled_shells": {"Ba 5p": {"electrons_per_atom": 6.0, "centre_eV": -13.76, "lower_mark_eV": -14.2, "upper_mark_eV": -13.1}, "Ir 5d": {"electrons_per_atom": 8.2, "centre_eV": -3.1, "lower_mark_eV": -5.7, "upper_mark_eV": -1.4}, "Si 3p": {"electrons_per_atom": 3.2, "centre_eV": -3.11, "lower_mark_eV": -8.0, "upper_mark_eV": -0.5}}, "states_at_the_fermi_level_per_eV_per_atom": 0.71, "mean_states_per_eV_per_atom_in_ranges_from_the_fermi_level": {"−1.5 to 0 eV": 0.56, "−0.3 to 0 eV": 0.6, "0 to 0.3 eV": 0.61, "0 to 1.5 eV": 0.45}, "shares_at_the_fermi_level_percent": {"Si 3p": 38, "Ba 5d": 32, "Ir 5d": 20, "the rest": 10}, "states_at_the_fermi_level_per_eV_per_atom_of_its_element": {"Ba 5d": 0.67, "Ir 5d": 0.65, "Si 3p": 0.6}}, "ground_state": {"method": "r²SCAN", "program": "our DFT code", "energy_above_hull_meV_per_atom": 82, "magnetic_order": "none"}, "notes_on_the_results": {"notes": ["Within 1.5 eV of the Fermi level the density of states, per eV and atom and averaged over about 0.1 eV, is highest (0.75) at −1.00 eV. It stays above half of that from −1.48 to +0.88 eV. Within 1.5 eV of the Fermi level it is lowest (0.33) at +1.00 eV."]}, "run_times": {"this_property": ["Our DFT code, r²SCAN single point with density of states, 2 runs (9 atoms, 324 k-points, 2,312-point k-mesh for the density of states): 46 to 57 s each on 16 vCPUs (AMD EPYC).", "Of these, the runs added for the analysis of the shells (methods run: r²SCAN) used 12 vCPU-minutes.", "Of these, the runs added for the analysis of the Fermi level (methods run: r²SCAN) used 15 vCPU-minutes.", "A calculation may also rest on runs that weren't added for it."]}}